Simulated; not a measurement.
{"material": "amorphous Si₀.₉Ho₀.₁O₁.₉₅ on Si", "family": "amorphous insulators on silicon, germanium and other cubic channels", "design": {"channel": "Si", "host": "Si", "guest": "Ho", "share": 0.1, "nitrogen": 0}, "what": "one periodic stack of amorphous Si₀.₉Ho₀.₁O₁.₉₅ and Si(001), with two interfaces", "formula": "Ho4O98Si126", "method": "A stack is periodic, with two abrupt interfaces on Si(001), and has no native oxide, interlayer, hydrogen or fixed charge. The insulator has just enough extra anions to take the electrons of the faces' cut bonds. The insulator was melted and quenched between the faces by the learned potential PET-MAD, with every mass set to 25 u, under restraints that keep the channel whole, its back bonds free of anions, the anions apart and the film unpolarised. Then r²SCAN relaxed it for up to about eight steps at one k-point, with the channel's inner planes held, and lined up the two sides by the potentials at their atoms. The insulator's edges are medians over 6 cells of the glass alone, which PET-MAD quenched and r²SCAN relaxed. They are from PBE0 with 1/ε∞ of exact exchange, in one snapshot of PET-MAD's zero-point and 300 K vibrations. The channel's edges are HSE06's at r²SCAN's lattice, with the valence edge raised as spin–orbit coupling raises r²SCAN's. The code is our DFT code, but for the channel's lattice and spin–orbit shift and the glass's ε∞, which are VASP's.", "check_against_measurements": {"summary": "This method failed its check, against internal photoemission from one group on 12 channels and photoemission from seven groups on silicon. Between channels, a change in the insulator's conduction edge over the channel's valence edge was 0.68 eV off (root mean square), where 0.5 was allowed and predicting no change gives 0.70. A change of insulator was 0.69 eV off for electrons, against 0.64, and 0.87 for holes, against 0.92. Without silica, both were about twice as far off as predicting no change. Against internal photoemission, the conduction edges of insulators other than silica lay 0.5 eV too low on silicon, on average, and 0.5 eV too high on germanium. Barriers for holes were 0.7 eV too high on average, and Al₂O₃'s and HfO₂'s on silicon 0.9 to 2.3 eV too high. Nine of the alloy channels weren't compared, SiGe among them. The channel's gap, which the barrier for electrons subtracts, is unchecked, as are the density, the permittivity and the bonds.", "properties": {}}, "known_limit": "Where our DFT code holds a lanthanide's 4f shell in the core, it uses pslibrary's PAW files with an added f projector. That projector was set by agreement with VASP, so a repeat in VASP isn't wholly independent.", "caveats": ["The potential feels no long-range field, and it sets where the ions near the interface end up, and so the interface's dipole. Melting eight pairs again in r²SCAN moved their mean barriers by up to 0.7 eV, and the standard errors leave that out.", "A stack has a gap if r²SCAN gives it over 0.3 eV at its one k-point. The others are averaged in, and the mean is unsound if they are the majority.", "The learned potential treated Ho as Y. DFT has Ho with its 4f shell in the core, so the edges leave out any 4f levels.", "By our own rule, a cell is partly crystallised if its cations' strongest Bragg peak is over half a perfect crystal's. Glassy ones have 0.15 to 0.4 of it, and some lie between.", "The hybrid's gaps of these glasses can miss those of real films by about 2 eV either way. Silica's is 9.9 eV against a measured 8.9 (Afanas'ev and Stesmans, 2000)."], "against_photoemission": "This very pair wasn't compared. In the check's SiO₂ on Si, the insulator's conduction edge over the channel's valence edge is 0.11 eV below the median of 3 series of measurements (whose values span 0.2 eV), and the barrier for holes is 1.13 eV above the median of 5 series of measurements (whose values span 0.5 eV). This design may miss by another amount.", "this_stack": {"electron_barrier_ev": 2.155, "hole_barrier_ev": 5.43, "r2scan_gap_at_one_k_point_ev": 1.042}, "mean_of_all_stacks": {"electron_barrier_ev": 2.979, "hole_barrier_ev": 4.605, "percent_with_a_gap": 50.0}, "partly_crystallised": false, "strongest_bragg_peak_of_the_cations": 0.22, "mean_atom_of_the_channel_faces": {"bonds_to_insulator_anions": 2.0, "bonds_to_insulator_cations": 0.0, "bonds_along_the_face": 0.0, "share_with_under_four_bonds": 0.0}, "largest_force_left_ev_angstrom": 0.091, "quench_ps": 13.8, "structure_from_learned_potential": {"lattice_angstrom": [[10.88, 0.0, 0.0], [0.0, 10.88, 0.0], [0.0, 0.0, 32.958]], "sites_fractional": [["Si", 0.9853, 0.9724, 0.4164], ["Si", 0.2718, 0.2624, 0.4142], ["Si", 0.9806, 0.4871, 0.4119], ["Si", 0.2933, 0.7638, 0.4138], ["Si", 0.5002, 0.967, 0.4156], ["Si", 0.7818, 0.2778, 0.4129], ["Si", 0.4781, 0.4771, 0.4099], ["Si", 0.7812, 0.7597, 0.4122], ["Si", 0.1278, 0.3732, 0.3737], ["Si", 0.3841, 0.1166, 0.3752], ["Si", 0.1354, 0.8713, 0.3757], ["Si", 0.3803, 0.6225, 0.3687], ["Si", 0.6311, 0.3746, 0.3717], ["Si", 0.8847, 0.1245, 0.3747], ["Si", 0.6335, 0.8654, 0.3715], ["Si", 0.8809, 0.6241, 0.3683], ["Si", 0.0035, 0.2495, 0.3312], ["Si", 0.2522, 0.0007, 0.3323], ["Si", 0.0084, 0.7529, 0.3306], ["Si", 0.2467, 0.5, 0.3302], ["Si", 0.5023, 0.2467, 0.3316], ["Si", 0.7525, 0.0029, 0.3319], ["Si", 0.5046, 0.7496, 0.3292], ["Si", 0.7494, 0.5017, 0.3295], ["Si", 0.125, 0.125, 0.2888], ["Si", 0.375, 0.375, 0.2888], ["Si", 0.125, 0.625, 0.2888], ["Si", 0.375, 0.875, 0.2888], ["Si", 0.625, 0.125, 0.2888], ["Si", 0.875, 0.375, 0.2888], ["Si", 0.625, 0.625, 0.2888], ["Si", 0.875, 0.875, 0.2888], ["Si", 0.0, 0.0, 0.2476], ["Si", 0.25, 0.25, 0.2476], ["Si", 0.0, 0.5, 0.2476], ["Si", 0.25, 0.75, 0.2476], ["Si", 0.5, 0.0, 0.2476], ["Si", 0.75, 0.25, 0.2476], ["Si", 0.5, 0.5, 0.2476], ["Si", 0.75, 0.75, 0.2476], ["Si", 0.125, 0.375, 0.2063], ["Si", 0.375, 0.125, 0.2063], ["Si", 0.125, 0.875, 0.2063], ["Si", 0.375, 0.625, 0.2063], ["Si", 0.625, 0.375, 0.2063], ["Si", 0.875, 0.125, 0.2063], ["Si", 0.625, 0.875, 0.2063], ["Si", 0.875, 0.625, 0.2063], ["Si", 0.0, 0.25, 0.1651], ["Si", 0.25, 0.0, 0.1651], ["Si", 0.0, 0.75, 0.1651], ["Si", 0.25, 0.5, 0.1651], ["Si", 0.5, 0.25, 0.1651], ["Si", 0.75, 0.0, 0.1651], ["Si", 0.5, 0.75, 0.1651], ["Si", 0.75, 0.5, 0.1651], ["Si", 0.125, 0.125, 0.1238], ["Si", 0.375, 0.375, 0.1238], ["Si", 0.125, 0.625, 0.1238], ["Si", 0.375, 0.875, 0.1238], ["Si", 0.625, 0.125, 0.1238], ["Si", 0.875, 0.375, 0.1238], ["Si", 0.625, 0.625, 0.1238], ["Si", 0.875, 0.875, 0.1238], ["Si", 0.9927, 0.0062, 0.0822], ["Si", 0.2446, 0.2538, 0.0817], ["Si", 0.9971, 0.4997, 0.0806], ["Si", 0.2445, 0.7617, 0.0827], ["Si", 0.4969, 0.9956, 0.081], ["Si", 0.7605, 0.2395, 0.0856], ["Si", 0.4923, 0.5068, 0.0849], ["Si", 0.7455, 0.7542, 0.0819], ["Si", 0.1141, 0.3631, 0.0366], ["Si", 0.3683, 0.1266, 0.0423], ["Si", 0.1259, 0.8992, 0.0414], ["Si", 0.3591, 0.6253, 0.0434], ["Si", 0.6338, 0.3774, 0.055], ["Si", 0.8638, 0.1141, 0.0366], ["Si", 0.6163, 0.8642, 0.0375], ["Si", 0.8671, 0.6329, 0.04], ["Si", 0.9617, 0.254, 0.9919], ["Si", 0.2374, 0.0337, 0.9934], ["Si", 0.0116, 0.7568, 0.0059], ["Si", 0.2051, 0.5326, 0.0036], ["Si", 0.5177, 0.2512, 0.0153], ["Si", 0.6992, 0.0256, 0.9966], ["Si", 0.5018, 0.7111, 0.9997], ["Si", 0.7693, 0.4624, 0.0081], ["Si", 0.8024, 0.6897, 0.8792], ["O", 0.7866, 0.5884, 0.9165], ["O", 0.2466, 0.4961, 0.9576], ["O", 0.6527, 0.2659, 0.5787], ["O", 0.4316, 0.0951, 0.7136], ["Si", 0.1219, 0.6541, 0.4774], ["O", 0.4705, 0.9861, 0.9207], ["O", 0.0859, 0.5059, 0.5981], ["Si", 0.7431, 0.0766, 0.7507], ["O", 0.8582, 0.813, 0.8979], ["Si", 0.4987, 0.4216, 0.8159], ["O", 0.4991, 0.7673, 0.8015], ["Si", 0.5626, 0.4517, 0.9589], ["O", 0.0206, 0.2008, 0.8689], ["O", 0.1581, 0.9856, 0.5316], ["O", 0.8478, 0.3648, 0.8855], ["O", 0.3778, 0.6322, 0.7467], ["O", 0.1616, 0.6162, 0.7803], ["O", 0.0347, 0.0073, 0.4621], ["O", 0.7204, 0.2196, 0.4531], ["Si", 0.6089, 0.4089, 0.5673], ["O", 0.9956, 0.143, 0.6569], ["Ho", 0.1277, 0.2808, 0.6452], ["Si", 0.5016, 0.2868, 0.8951], ["O", 0.4863, 0.8117, 0.5946], ["O", 0.2733, 0.822, 0.6394], ["O", 0.9291, 0.2178, 0.9437], ["O", 0.3943, 0.8657, 0.4303], ["O", 0.6423, 0.9729, 0.8685], ["O", 0.716, 0.453, 0.7201], ["O", 0.7056, 0.4183, 0.9654], ["O", 0.4721, 0.3562, 0.983], ["O", 0.3861, 0.227, 0.9179], ["O", 0.7455, 0.0829, 0.5149], ["O", 0.8659, 0.5575, 0.6277], ["Si", 0.808, 0.0019, 0.5503], ["O", 0.2793, 0.9228, 0.9633], ["O", 0.0435, 0.9138, 0.627], ["Si", 0.4269, 0.219, 0.6855], ["O", 0.7439, 0.6852, 0.4517], ["O", 0.4829, 0.9444, 0.6568], ["O", 0.6846, 0.6218, 0.7804], ["O", 0.0252, 0.8231, 0.7767], ["O", 0.6949, 0.084, 0.798], ["O", 0.4816, 0.3082, 0.8472], ["O", 0.2347, 0.2255, 0.4592], ["Si", 0.8946, 0.5012, 0.8959], ["O", 0.3234, 0.7976, 0.8955], ["O", 0.7105, 0.2916, 0.6594], ["O", 0.5215, 0.3128, 0.7094], ["O", 0.3297, 0.9988, 0.591], ["Si", 0.5981, 0.6678, 0.8178], ["O", 0.6233, 0.3934, 0.7899], ["O", 0.4651, 0.8537, 0.7282], ["O", 0.2895, 0.2011, 0.5475], ["O", 0.6535, 0.9967, 0.7205], ["O", 0.4634, 0.7775, 0.9581], ["Si", 0.7284, 0.482, 0.7687], ["O", 0.8504, 0.9277, 0.8262], ["O", 0.0327, 0.5677, 0.4506], ["O", 0.6962, 0.926, 0.5706], ["O", 0.2896, 0.2602, 0.6767], ["Si", 0.2436, 0.1977, 0.9164], ["O", 0.5262, 0.1895, 0.4993], ["O", 0.5901, 0.0105, 0.4529], ["O", 0.196, 0.1433, 0.9606], ["O", 0.1089, 0.646, 0.9956], ["O", 0.8942, 0.3828, 0.0032], ["Si", 0.0467, 0.9288, 0.504], ["Si", 0.0009, 0.0559, 0.6177], ["Ho", 0.3765, 0.303, 0.5003], ["O", 0.5095, 0.5369, 0.4524], ["Ho", 0.6384, 0.5905, 0.495], ["O", 0.1534, 0.7712, 0.8414], ["O", 0.9593, 0.8444, 0.9685], ["O", 0.8845, 0.019, 0.7551], ["Si", 0.0729, 0.6129, 0.5613], ["O", 0.1337, 0.7355, 0.5805], ["O", 0.0279, 0.4487, 0.6738], ["Si", 0.154, 0.7636, 0.7932], ["Si", 0.5118, 0.9732, 0.7041], ["O", 0.0691, 0.7853, 0.4918], ["O", 0.2223, 0.0959, 0.8805], ["O", 0.066, 0.0213, 0.8178], ["O", 0.5892, 0.7454, 0.5272], ["O", 0.068, 0.6838, 0.6542], ["O", 0.8725, 0.4644, 0.7777], ["O", 0.0271, 0.9762, 0.8992], ["O", 0.8809, 0.0669, 0.5886], ["Si", 0.6074, 0.0367, 0.9115], ["Si", 0.6036, 0.2874, 0.6252], ["O", 0.2474, 0.6821, 0.4532], ["O", 0.4954, 0.1987, 0.6413], ["Si", 0.9848, 0.8488, 0.9199], ["Si", 0.7491, 0.0302, 0.8404], ["Si", 0.8973, 0.2274, 0.8946], ["O", 0.7447, 0.2159, 0.7337], ["O", 0.9061, 0.5987, 0.8572], ["Si", 0.0103, 0.5514, 0.6393], ["O", 0.5576, 0.4296, 0.614], ["O", 0.0203, 0.4932, 0.9221], ["Si", 0.3935, 0.8967, 0.6203], ["Si", 0.643, 0.1235, 0.4814], ["O", 0.3671, 0.4394, 0.7928], ["O", 0.5591, 0.5852, 0.9803], ["Si", 0.0837, 0.0674, 0.8645], ["O", 0.8772, 0.8706, 0.4242], ["O", 0.3819, 0.3666, 0.4245], ["O", 0.6065, 0.1438, 0.9963], ["O", 0.8787, 0.3859, 0.4288], ["Si", 0.8061, 0.6014, 0.5849], ["O", 0.5199, 0.4373, 0.5306], ["O", 0.925, 0.6333, 0.5561], ["O", 0.275, 0.8303, 0.7759], ["O", 0.6834, 0.7237, 0.8533], ["O", 0.5299, 0.4247, 0.9122], ["Si", 0.407, 0.7716, 0.7628], ["Si", 0.1323, 0.7945, 0.6258], ["O", 0.8079, 0.1292, 0.8722], ["Si", 0.3837, 0.8729, 0.9326], ["O", 0.2208, 0.5709, 0.8836], ["Si", 0.6717, 0.3167, 0.7062], ["Si", 0.2023, 0.7193, 0.8839], ["O", 0.1826, 0.3297, 0.9059], ["Si", 0.2317, 0.0768, 0.5631], ["O", 0.1421, 0.5758, 0.52], ["O", 0.5244, 0.5532, 0.8375], ["O", 0.2006, 0.4406, 0.7357], ["O", 0.1216, 0.1245, 0.5953], ["Si", 0.9567, 0.9501, 0.7923], ["Si", 0.1678, 0.4724, 0.9166], ["Ho", 0.0188, 0.5093, 0.7391], ["O", 0.7103, 0.707, 0.5956], ["O", 0.7319, 0.497, 0.558], ["O", 0.0935, 0.7487, 0.9155], ["O", 0.7037, 0.9963, 0.9476], ["O", 0.6053, 0.186, 0.9069], ["Si", 0.6164, 0.8, 0.5706], ["O", 0.9186, 0.9237, 0.5291], ["Si", 0.2856, 0.525, 0.763]]}, "structure_after_r2scan": {"lattice_angstrom": [[10.88, 0.0, 0.0], [0.0, 10.88, 0.0], [0.0, 0.0, 32.958]], "sites_fractional": [["Si", 0.9825, 0.9748, 0.4145], ["Si", 0.2747, 0.2659, 0.4128], ["Si", 0.9804, 0.489, 0.4104], ["Si", 0.2914, 0.7677, 0.4128], ["Si", 0.4991, 0.9697, 0.4135], ["Si", 0.7798, 0.2807, 0.4118], ["Si", 0.4789, 0.4815, 0.4086], ["Si", 0.7814, 0.76, 0.4105], ["Si", 0.1285, 0.3746, 0.3735], ["Si", 0.3848, 0.12, 0.3745], ["Si", 0.1345, 0.8742, 0.3752], ["Si", 0.3783, 0.625, 0.3683], ["Si", 0.6307, 0.3773, 0.3711], ["Si", 0.8823, 0.1268, 0.3741], ["Si", 0.6322, 0.8655, 0.371], ["Si", 0.8814, 0.6252, 0.3671], ["Si", 0.0035, 0.2506, 0.3309], ["Si", 0.2532, 0.0021, 0.3318], ["Si", 0.0093, 0.7542, 0.33], ["Si", 0.2468, 0.5006, 0.3298], ["Si", 0.5032, 0.2485, 0.331], ["Si", 0.7519, 0.0027, 0.3314], ["Si", 0.504, 0.75, 0.3286], ["Si", 0.75, 0.5021, 0.3287], ["Si", 0.125, 0.125, 0.2888], ["Si", 0.375, 0.375, 0.2888], ["Si", 0.125, 0.625, 0.2888], ["Si", 0.375, 0.875, 0.2888], ["Si", 0.625, 0.125, 0.2888], ["Si", 0.875, 0.375, 0.2888], ["Si", 0.625, 0.625, 0.2888], ["Si", 0.875, 0.875, 0.2888], ["Si", 0.0, 0.0, 0.2476], ["Si", 0.25, 0.25, 0.2476], ["Si", 0.0, 0.5, 0.2476], ["Si", 0.25, 0.75, 0.2476], ["Si", 0.5, 0.0, 0.2476], ["Si", 0.75, 0.25, 0.2476], ["Si", 0.5, 0.5, 0.2476], ["Si", 0.75, 0.75, 0.2476], ["Si", 0.125, 0.375, 0.2063], ["Si", 0.375, 0.125, 0.2063], ["Si", 0.125, 0.875, 0.2063], ["Si", 0.375, 0.625, 0.2063], ["Si", 0.625, 0.375, 0.2063], ["Si", 0.875, 0.125, 0.2063], ["Si", 0.625, 0.875, 0.2063], ["Si", 0.875, 0.625, 0.2063], ["Si", 0.0, 0.25, 0.1651], ["Si", 0.25, 0.0, 0.1651], ["Si", 0.0, 0.75, 0.1651], ["Si", 0.25, 0.5, 0.1651], ["Si", 0.5, 0.25, 0.1651], ["Si", 0.75, 0.0, 0.1651], ["Si", 0.5, 0.75, 0.1651], ["Si", 0.75, 0.5, 0.1651], ["Si", 0.125, 0.125, 0.1238], ["Si", 0.375, 0.375, 0.1238], ["Si", 0.125, 0.625, 0.1238], ["Si", 0.375, 0.875, 0.1238], ["Si", 0.625, 0.125, 0.1238], ["Si", 0.875, 0.375, 0.1238], ["Si", 0.625, 0.625, 0.1238], ["Si", 0.875, 0.875, 0.1238], ["Si", 0.9924, 0.0064, 0.0816], ["Si", 0.2444, 0.253, 0.0814], ["Si", 0.9968, 0.4986, 0.0803], ["Si", 0.245, 0.7612, 0.0825], ["Si", 0.4965, 0.995, 0.0808], ["Si", 0.7595, 0.2405, 0.0852], ["Si", 0.4932, 0.5063, 0.0846], ["Si", 0.7465, 0.7534, 0.0818], ["Si", 0.1148, 0.3638, 0.036], ["Si", 0.3675, 0.125, 0.0414], ["Si", 0.1245, 0.8972, 0.0407], ["Si", 0.3585, 0.6241, 0.0427], ["Si", 0.6335, 0.3768, 0.0538], ["Si", 0.8618, 0.1151, 0.0355], ["Si", 0.6165, 0.8639, 0.0371], ["Si", 0.8665, 0.6308, 0.0393], ["Si", 0.9594, 0.2557, 0.9911], ["Si", 0.2363, 0.0306, 0.9928], ["Si", 0.012, 0.7534, 0.005], ["Si", 0.2051, 0.532, 0.0025], ["Si", 0.5166, 0.2498, 0.0145], ["Si", 0.6966, 0.0265, 0.9962], ["Si", 0.5009, 0.7114, 0.9997], ["Si", 0.7685, 0.4611, 0.0063], ["Si", 0.8021, 0.6867, 0.8776], ["O", 0.7889, 0.5867, 0.9152], ["O", 0.2477, 0.4954, 0.9562], ["O", 0.6465, 0.2679, 0.5779], ["O", 0.426, 0.0823, 0.7107], ["Si", 0.1171, 0.6611, 0.4758], ["O", 0.4689, 0.9843, 0.918], ["O", 0.0802, 0.5171, 0.597], ["Si", 0.7395, 0.0693, 0.7494], ["O", 0.859, 0.8103, 0.8954], ["Si", 0.4956, 0.4156, 0.8165], ["O", 0.5008, 0.7579, 0.7972], ["Si", 0.5571, 0.4507, 0.9587], ["O", 0.0203, 0.2009, 0.8679], ["O", 0.1533, 0.9934, 0.53], ["O", 0.8469, 0.3625, 0.884], ["O", 0.3763, 0.6201, 0.7437], ["O", 0.1597, 0.6123, 0.7768], ["O", 0.0294, 0.0141, 0.4604], ["O", 0.7151, 0.2275, 0.4525], ["Si", 0.602, 0.4107, 0.5666], ["O", 0.9905, 0.156, 0.6547], ["Ho", 0.1255, 0.2875, 0.6432], ["Si", 0.4995, 0.2826, 0.8956], ["O", 0.4785, 0.8172, 0.5889], ["O", 0.2699, 0.8262, 0.6364], ["O", 0.9286, 0.2137, 0.9425], ["O", 0.392, 0.8707, 0.4289], ["O", 0.6442, 0.9696, 0.8679], ["O", 0.7043, 0.4453, 0.72], ["O", 0.7002, 0.417, 0.964], ["O", 0.4669, 0.355, 0.9824], ["O", 0.3865, 0.2195, 0.9186], ["O", 0.741, 0.0875, 0.5137], ["O", 0.8623, 0.5639, 0.6284], ["Si", 0.8039, 0.0062, 0.5488], ["O", 0.2751, 0.9225, 0.9606], ["O", 0.0405, 0.9246, 0.6269], ["Si", 0.4187, 0.2093, 0.6844], ["O", 0.7484, 0.6848, 0.4504], ["O", 0.4848, 0.9399, 0.6531], ["O", 0.6871, 0.6111, 0.7803], ["O", 0.0275, 0.8232, 0.7754], ["O", 0.6915, 0.0755, 0.7965], ["O", 0.4751, 0.3037, 0.8477], ["O", 0.2375, 0.2276, 0.4579], ["Si", 0.8953, 0.4984, 0.8943], ["O", 0.3267, 0.7921, 0.895], ["O", 0.6989, 0.2909, 0.6583], ["O", 0.5122, 0.3022, 0.709], ["O", 0.3242, 0.0055, 0.5894], ["Si", 0.5982, 0.6613, 0.8164], ["O", 0.6195, 0.3843, 0.7904], ["O", 0.4655, 0.8396, 0.7231], ["O", 0.2849, 0.2091, 0.5464], ["O", 0.6507, 0.989, 0.7187], ["O", 0.4664, 0.7833, 0.9585], ["Si", 0.7253, 0.4702, 0.7686], ["O", 0.8502, 0.9246, 0.8246], ["O", 0.0306, 0.5727, 0.4489], ["O", 0.6937, 0.9274, 0.5687], ["O", 0.2811, 0.2512, 0.676], ["Si", 0.2432, 0.1946, 0.9162], ["O", 0.5199, 0.1877, 0.4978], ["O", 0.5912, 0.0139, 0.4504], ["O", 0.1926, 0.1411, 0.9599], ["O", 0.1095, 0.645, 0.9921], ["O", 0.8967, 0.3904, 0.9964], ["Si", 0.0425, 0.9359, 0.5021], ["Si", 0.9958, 0.065, 0.6163], ["Ho", 0.3749, 0.3051, 0.4986], ["O", 0.5139, 0.5455, 0.4504], ["Ho", 0.6452, 0.5873, 0.4925], ["O", 0.1656, 0.7651, 0.8383], ["O", 0.9611, 0.8389, 0.9665], ["O", 0.8827, 0.0152, 0.7535], ["Si", 0.0634, 0.6229, 0.5602], ["O", 0.1216, 0.7478, 0.5786], ["O", 0.0311, 0.4573, 0.673], ["Si", 0.156, 0.76, 0.7904], ["Si", 0.5105, 0.9634, 0.701], ["O", 0.0641, 0.7926, 0.4898], ["O", 0.2218, 0.0947, 0.8794], ["O", 0.0647, 0.0224, 0.8166], ["O", 0.5973, 0.7405, 0.5255], ["O", 0.0637, 0.6939, 0.6529], ["O", 0.8697, 0.4478, 0.7752], ["O", 0.0249, 0.9744, 0.8974], ["O", 0.8757, 0.0724, 0.5873], ["Si", 0.6071, 0.0338, 0.9109], ["Si", 0.5927, 0.2862, 0.6239], ["O", 0.245, 0.6873, 0.4528], ["O", 0.4861, 0.1952, 0.6397], ["Si", 0.985, 0.8457, 0.9182], ["Si", 0.7489, 0.0268, 0.8394], ["Si", 0.8968, 0.2254, 0.8938], ["O", 0.7377, 0.2079, 0.7317], ["O", 0.9028, 0.5941, 0.8547], ["Si", 0.0076, 0.5607, 0.6389], ["O", 0.5426, 0.4271, 0.6125], ["O", 0.0228, 0.4905, 0.9191], ["Si", 0.3899, 0.8998, 0.6168], ["Si", 0.6393, 0.1269, 0.4795], ["O", 0.3649, 0.4347, 0.7929], ["O", 0.5548, 0.5863, 0.9781], ["Si", 0.0831, 0.0672, 0.8638], ["O", 0.8753, 0.8729, 0.4225], ["O", 0.3831, 0.3717, 0.4244], ["O", 0.6037, 0.1452, 0.9928], ["O", 0.8774, 0.3888, 0.4275], ["Si", 0.7984, 0.6062, 0.5859], ["O", 0.5191, 0.4379, 0.5285], ["O", 0.9143, 0.6393, 0.5558], ["O", 0.276, 0.8222, 0.7706], ["O", 0.6822, 0.7203, 0.8516], ["O", 0.5255, 0.4216, 0.9117], ["Si", 0.4076, 0.7605, 0.7587], ["Si", 0.1268, 0.8037, 0.6244], ["O", 0.8092, 0.1287, 0.8695], ["Si", 0.3836, 0.872, 0.9319], ["O", 0.2237, 0.5668, 0.8815], ["Si", 0.662, 0.3098, 0.7055], ["Si", 0.2062, 0.7153, 0.8822], ["O", 0.1871, 0.3275, 0.9041], ["Si", 0.2268, 0.0843, 0.5615], ["O", 0.1327, 0.5846, 0.5191], ["O", 0.523, 0.5488, 0.8366], ["O", 0.1976, 0.4266, 0.7368], ["O", 0.1166, 0.1327, 0.5937], ["Si", 0.9569, 0.9489, 0.7912], ["Si", 0.1707, 0.4699, 0.9153], ["Ho", 0.0195, 0.498, 0.7391], ["O", 0.7018, 0.7111, 0.597], ["O", 0.726, 0.4989, 0.5602], ["O", 0.0925, 0.746, 0.9113], ["O", 0.7026, 0.9931, 0.9469], ["O", 0.6063, 0.183, 0.9049], ["Si", 0.6141, 0.8012, 0.5685], ["O", 0.9156, 0.9305, 0.5278], ["Si", 0.2838, 0.5161, 0.7621]]}, "definitions": "The barrier for holes is the channel's valence edge less the insulator's, and that for electrons is the insulator's conduction edge less the channel's. By our own rule, the glass's valence edge passes over one filled level for every 20 anions, which in oxides usually puts it 0.2 to 0.7 eV under the highest, and with nitrogen can put it further. Its conduction edge passes over up to as many empty levels that are spread over fewer than ten atoms.", "run_times": ["r²SCAN and HSE06 on the channel's crystal in our DFT code (8 atoms): 26 s on 16 vCPUs (Intel Xeon).", "melt, quench and vibrations of the glass with PET-MAD, 6 runs (115 atoms): 1,109 to 2,383 s each on 4 vCPUs (AMD EPYC, Intel Xeon).", "r²SCAN relaxation of the glass in our DFT code, 6 runs (115 atoms): 134 to 605 s each on 16 vCPUs (AMD EPYC, Intel Xeon).", "levels of the glass in our DFT code, once with HSE06 and twice with dielectric-dependent PBE0, 6 runs (115 atoms): 195 to 886 s each on 16 vCPUs (AMD EPYC, Intel Xeon).", "melt and quench of the insulator on the channel with PET-MAD, 10 runs (228 atoms): 553 to 1,497 s each on 16 vCPUs (AMD EPYC, Intel Xeon).", "r²SCAN relaxation of the stack in our DFT code, 10 runs (228 atoms): 93 to 312 s each on 16 vCPUs (AMD EPYC, Intel Xeon)."]}